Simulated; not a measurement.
{"material": "amorphous Si₆₄B₂₆La₁₀ oxide", "nominal_atomic_percent": {"B": 9.22, "La": 3.55, "O": 64.54, "Si": 22.7}, "how_its_cells_were_made": "The learned potential PET-MAD-S 1.6 cooled 6 melts of about 100 atoms (starting temperature 4200 to 4500 K) at 120 K/ps, with its pressure corrected to DFT's, to 45% of their starting temperature, and then to 300 K in a few ps. VASP, in r²SCAN+rVV10 without spin, then relaxed each glass's atoms and volume at 0 K. Springs kept the hot anions from pairing. So fast a quench leaves more disorder than a real glass has, and the composition may really crystallise or unmix.", "cell": "Number 4 of 6. One cell's values scatter about the glass's.", "atoms_in_the_cell": {"B": 10, "La": 4, "O": 67, "Si": 23}, "structure": {"method": "A learned potential's quench, last relaxed in r²SCAN+rVV10 by our DFT code.", "cubic_cell_side_angstrom": 11.25, "positions_angstrom": {"B": [[3.04, 4.1, 10.45], [9.25, 9.83, 1.17], [10.11, 3.3, 0.82], [2.78, 2.79, 6.62], [0.19, 8.33, 0.55], [5.48, 5.55, 7.84], [3.69, 5.1, 2.31], [2.89, 2.7, 2.98], [2.52, 1.62, 10.92], [10.48, 6.73, 3.66]], "La": [[1.87, 5.48, 7.38], [5.36, 8.85, 3.39], [6.15, 0.81, 10.91], [5.2, 4.79, 5.04]], "O": [[10.15, 10.5, 4.48], [6.41, 5.65, 0.39], [4.38, 5.71, 7.14], [4.52, 7.22, 10.62], [9.61, 5.72, 3.92], [2.64, 4.72, 9.36], [1.39, 2.64, 6.89], [1.61, 2.69, 2.52], [4.1, 4.6, 11.24], [0.51, 0.17, 2.64], [8.63, 10.61, 0.2], [5.7, 0.94, 8.73], [6.73, 5.41, 7.15], [1.71, 0.91, 0.52], [10.76, 10.91, 9.92], [1.21, 8.1, 1.45], [2.61, 5.79, 1.87], [9.81, 3.41, 10.75], [7.85, 9.16, 4.77], [5.64, 5.37, 9.18], [3.46, 1.56, 3.48], [6.14, 7.27, 5.17], [5.96, 9.52, 6.49], [5.86, 0.32, 3.54], [9.2, 3.11, 3.83], [3.77, 10.66, 7.71], [3.64, 3.87, 2.93], [8.65, 9.84, 2.4], [0.42, 0.22, 7.56], [4.77, 1.34, 1.27], [0.51, 6.41, 3.31], [8.23, 3.73, 8.74], [5.47, 0.87, 6.03], [9.16, 7.64, 9.48], [3.12, 3.78, 5.78], [1.9, 10.12, 9.37], [9.77, 4.34, 1.65], [6.03, 3.07, 7.27], [1.31, 9.54, 4.42], [4.46, 9.84, 10.14], [6.76, 7.55, 2.2], [7.95, 8.04, 7.21], [6.6, 8.38, 9.52], [7.91, 1.2, 5.1], [0.27, 7.76, 10.59], [4.36, 8.22, 8.11], [0.0, 6.27, 8.4], [1.01, 0.78, 5.1], [3.62, 2.07, 7.41], [2.84, 7.69, 3.57], [7.2, 2.79, 11.05], [8.67, 1.28, 9.63], [10.68, 2.14, 1.27], [3.97, 10.31, 2.43], [7.43, 4.96, 2.78], [1.72, 7.34, 6.0], [3.65, 9.09, 5.56], [3.35, 0.95, 10.03], [4.91, 5.77, 2.57], [6.05, 2.87, 4.34], [10.37, 9.11, 0.94], [8.31, 3.69, 6.12], [8.41, 10.1, 8.87], [10.08, 8.02, 3.75], [2.46, 2.96, 10.95], [10.2, 1.97, 6.14], [11.12, 8.92, 8.25]], "Si": [[1.77, 7.03, 2.5], [9.17, 11.04, 9.94], [0.82, 1.48, 1.75], [8.03, 8.52, 8.76], [0.43, 1.41, 6.46], [4.45, 0.58, 2.63], [0.44, 10.35, 8.72], [0.45, 10.86, 4.15], [7.39, 3.95, 7.41], [6.48, 6.01, 1.96], [4.99, 8.38, 9.61], [8.99, 4.51, 3.05], [2.27, 8.39, 4.99], [4.43, 9.39, 6.96], [9.19, 9.35, 3.87], [5.2, 1.67, 7.41], [10.77, 7.57, 9.14], [6.32, 1.36, 4.73], [8.45, 2.86, 10.08], [8.92, 2.45, 5.29], [5.14, 5.69, 10.66], [3.37, 10.76, 9.3], [7.01, 8.36, 5.95]]}}, "density": {"method": "The volume that VASP's r²SCAN+rVV10 gave after the learned potential's quench.", "known_error": "It was 4% from the measured density (root mean square) in 45 oxide glasses and dense films.", "g_per_cm3": 2.78}, "thermal_conductivity": {"method": "Calculated by the harmonic theory of Allen and Feldman, in r²SCAN+rVV10 without spin, by our plane-wave PAW DFT code. That relaxed the cell's atoms again at its volume, to 0.003 eV/Å, and found its force constants by perturbation theory, at 500 eV and Γ. They were interpolated to 4×4×4 wavevectors, with the long-ranged forces of the Born charges. A mode's diffusivity sums its couplings to the others by the heat flux, and we gave that sum's delta function a Gaussian's standard deviation of 1.5 meV, which is four spacings of the lower half of the modes. The modes have Bose–Einstein statistics, and the structure is frozen at every temperature. Anharmonicity, the long free paths of sound waves, any electrons' heat and a film's interfaces are left out.", "known_error": "It usually reads low, and it failed its check on films. For about 55 bulk oxide glasses at room temperature, it gave a median 0.8 of the measured value, and 0.65 to 1.1 for eight in ten. About a quarter of those were measured as diffusivities, which we multiplied by our own heat capacities. For 19 oxide and nitride films the median was 0.8 too, but that range was 0.5 to 1.6, and it predicted the changes between one laboratory's films no better than assuming none. In–Zn and In–Ga–Zn oxides read 0.45 to 0.75, and no oxide of Hf or Zr could be checked. Other temperatures are nearly unchecked, and the cold values can be much lower still, as Si₃N₄'s was at 100 K.", "at_300_k_w_per_m_k": 0.781, "along_x_y_and_z_at_300_k_w_per_m_k": [0.898, 0.656, 0.79], "by_temperature_w_per_m_k": {"100 K": 0.404, "150 K": 0.549, "200 K": 0.651, "250 K": 0.726, "300 K": 0.781, "400 K": 0.858, "500 K": 0.907, "600 K": 0.94}}, "dielectric_response": {"method": "Perturbation theory in r²SCAN+rVV10 by our DFT code, on a shifted 2×2×2 mesh, with the ions' part from the harmonic modes at Γ. One soft mode can dominate that part in a cell.", "known_error": "These weren't themselves checked against measurements. In 356 oxide cells both constants were a median 2% above those of a method in VASP, whose static constant erred by about 25% against measured oxides. That one was 1.6 to 1.8 times too high for five of nine films with much La or Zr, and only 0.4 to 0.6 of the four highest measured constants, those of Nb₂O₅, SrTa₂O₆, LaLuO₃ and a bismuth borate.", "electronic_dielectric_constant": 2.44, "static_dielectric_constant": 5.73, "mean_born_charges_e": {"B": 2.33, "La": 3.78, "O": -1.7, "Si": 3.29}}, "run_times": ["r²SCAN+rVV10 relaxation, perturbation theory with a field and Allen–Feldman sums in our DFT code (104 atoms): 499 s on 16 vCPUs (AMD EPYC)."]}